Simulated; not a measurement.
{"formula": "ScMnRh6", "space_group": "P4/mmm", "property": "altermagnetism and spin splitting", "method": {"name": "r²SCAN", "program": "dft", "known_error": "Its classing of a given order agreed with a second analysis for all 137 antiferromagnets in our tests, so it is as sure as the calculated order and structure."}, "notes": ["The remaining notes are on the crystal's structure and ground state.", "r²SCAN can give a metal moments that are too large, or that the real one lacks, and can choose the wrong order."], "structure": {"cell": {"a": 5.453, "c": 3.84}, "sites": [["Sc", "1a", 0, 0, 0], ["Mn", "1c", 0.5, 0.5, 0], ["Rh", "2f", 0, 0.5, 0], ["Rh", "4k", 0.2565, 0.2565, 0.5]], "relaxed_in": "r²SCAN", "starting_structure": "a calculated one from the Alexandria database"}, "values": {"is_altermagnet": false, "largest_spin_moment_within_a_sphere_μB": 3.76}, "ground_state": {"method": "r²SCAN", "program": "dft", "energy_above_hull_meV_per_atom": 24, "magnetic_order": "antiferromagnetic"}, "notes_on_the_results": {"notes": ["In the calculated order, spins are parallel out to 3.84 Å, and opposed in all of the Mn–Mn pairs at 5.45 Å and in all at 6.67 Å. The real crystal's pattern can be another.", "It isn't an altermagnet, since a translation takes one spin's atoms to the other's, which makes the two spins' bands the same at every k-point. None of the orders that were searched is one."]}}